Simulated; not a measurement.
{"subject": "Diffusion of one Mn adatom at a close-packed step of W(110)", "series": ["Adatoms at a close-packed step of W(110), in which the adatom changes", "Mn adatoms at a close-packed step of metals' bcc (110) faces, in which the substrate's metal changes"], "substrate": "The cell has W₈₀ and one adatom, in 10.95 × 11.83 Å at 90°, and is 24.8 Å high. It was cut from the bcc crystal (a = 3.162 Å in r²SCAN+rVV10), with close-packed rows along x, and its lowest 40 atoms are held. The slab is the vicinal (5 4 1) face, whose straight steps have no kinks and lie only four or five rows apart. The clean slab was relaxed in each semilocal method, also from one random shake, which found nothing lower by over 0.02 eV. No other reconstruction was tried, whatever the real face does.", "method": {"r²SCAN+rVV10": "Plane-wave PAW in the DFT code, with a cutoff of 510 eV (the middle of a smooth one), 3 × 3 k-points centred on Γ, Gaussian smearing of 0.15 eV extrapolated to zero, and a dipole correction. Spin is collinear, with a free moment. Each site and saddle is converged to 0.03 eV/Å on DFT's own forces, and each saddle's DFT curvature along its path is negative or nearly zero, unless a doubt says otherwise. Forces had an SCF tolerance of 1e-6 eV an atom, which is looser than the default. Each energy had the default, and the program's search for lower electronic states. In a magnetic slab that search keeps the order of the slab's moments.", "PBEsol": "Converged in the same way at its own lattice constant (-0.2%), with a cutoff of 420 eV. r²SCAN+rVV10's points didn't give its barriers, so it had a search of its own, from those paths.", "RPBE": "Converged in the same way at its own lattice constant (+1.1%), with a cutoff of 420 eV. Its points began at r²SCAN+rVV10's, and it had no search of its own for other sites or paths.", "search": "The learned potential PET-OMat-S v1.0.0, corrected to this case's 166 r²SCAN+rVV10 points, proposed the structures. From 26 unlike places it found 9 sites and traced 10 paths between sites, and 4 exchanges with one surface atom, of which DFT followed the lowest if it came within about 0.6 eV of the hops. Every energy here is DFT's, but which sites a saddle joins, and the stability of each point in other directions, rest on that corrected potential. An exchange that DFT didn't follow can still end far below the adatom's lowest site.", "left_out": "The energies have no zero-point or thermal part, and no spin–orbit coupling. The cell is neutral, and the surface has no defects but those named."}, "known_errors": ["Against 5 measured barriers along steps, r²SCAN+rVV10's median error is 35% (0.27 eV), and against 10 measured Ehrlich–Schwoebel barriers it is 0.15 eV (120% of their mean size), with 0.68 eV the worst. PBEsol's are 39% and 136%, and RPBE's 30% and 98%. Always guessing the median measured value would err by 18% and 0.05 eV (44%), so both miss our marks. It was noticed afterwards that one measured descent probably counts from a trap at the step's brink. Counted so, r²SCAN+rVV10's median error falls to 0.10 eV (85%), which still misses. Real steps have kinks, at which descent can be easier. On flat faces, mostly of metals, r²SCAN+rVV10's barriers have a median error of 26% against 87 measurements, which misses our mark of 20%.", "Against 26 measured adsorption energies of metal atoms, nearly all on metals, r²SCAN+rVV10's median error is 26% (0.53 eV; always guessing the measured median gives 15%), and it binds too strongly in 21. That misses our mark of 10%.", "A harder search from other starts, begun on another potential, was made for 7 random cases of this sort (1 slower one had not ended, and may do worse). It changed none of 27 barriers by over 0.03 eV, and 1 more had a value in only one of the searches. Rearranged structures are only met by chance, and it met one over 0.1 eV below the usual search's lowest in none of those cases.", "In 4 random cases at steps, one more layer with a finer k-mesh and more vacuum changed barriers by a mean of 0.02 eV (4% of their mean size) and at most 0.05 eV, and adsorption energies by a mean of 0.01 eV (1% or less of their mean size) and at most 0.01 eV. It changed one case's Ehrlich–Schwoebel barriers by more, from +0.09 to -0.06 eV by a hop, and from -0.07 to -0.16 by exchange. Wider terraces weren't tried. "], "meanings": "An adsorption energy is from the clean slab and the free atom, and is negative where the atom binds. The terrace's hop runs along the step, between the first and second rows behind the edge's own. A barrier for descending counts from the lowest site at the brink, or from the terrace's if the brink has none. An Ehrlich–Schwoebel barrier is the descent's saddle less that of the terrace's hop. In an exchange the adatom takes the place of an atom of the edge, and pushes it out to the step's foot. Exchange on the terrace and along the foot isn't covered, though on some (100) faces it is the terrace's easier move.", "doubts": ["Some of these results are doubtful; see the notes after them."], "energies_eV": {"barrier for hopping on the terrace": {"r²SCAN+rVV10": 0.355, "PBEsol": 0.428, "RPBE": 0.347}, "barrier for hopping along the step's foot": {"r²SCAN+rVV10": 0.439, "PBEsol": 0.498, "RPBE": 0.426}, "barrier for descending by a hop": {"r²SCAN+rVV10": 0.806, "PBEsol": 0.916, "RPBE": 0.737}, "Ehrlich–Schwoebel barrier, by a hop": {"r²SCAN+rVV10": 0.65, "PBEsol": 0.745, "RPBE": 0.599}, "energy at the step's foot, from the terrace": {"r²SCAN+rVV10": -0.563, "PBEsol": -0.581, "RPBE": -0.447}, "adsorption energy at the step's foot": {"r²SCAN+rVV10": -4.099, "PBEsol": -4.56, "RPBE": -3.545}}, "agreement_between_methods": ["The barrier for hopping along the step's foot spans 0.072 eV among these 3 methods, or 16% of their mean size.", "The adsorption energy at the step's foot spans 1.015 eV among these 3 methods, or 25% of their mean size.", "They agree on the sign of each energy that more than one of them gives."], "rates_per_second": {"about": "At 25, 100, 250 and 400 °C, for crossing one copy of that saddle from the site that its barrier counts from, by transition-state theory with no tunnelling or recrossing. Every method takes r²SCAN+rVV10's prefactors, which treat the adatom alone, on a held slab, as a quantum harmonic oscillator. The prefactors haven't been checked against measurements, and an error of 0.1 eV in a barrier changes a rate 49-fold at 25 °C and 5.6-fold at 400 °C.", "hopping on the terrace": {"prefactor": "2.5e12, 2.5e12, 2.4e12, 2.4e12 (from vibrations of 2.2, 3.4 and 5.8 THz at the site, and 3.1 and 5.7 THz across the saddle)", "r²SCAN+rVV10": "2.5e6, 3.9e7, 9.3e8, 5.4e9", "PBEsol": "1.4e5, 4.1e6, 1.8e8, 1.5e9", "RPBE": "3.4e6, 5.0e7, 1.1e9, 6.2e9", "fastest_over_slowest": "23, 12, 6, 4"}, "hopping along the step's foot": {"prefactor": "3.5e12, 3.5e12, 3.5e12, 3.4e12 (from vibrations of 2.9, 4.1 and 5.2 THz at the site, and 3.5 and 5.0 THz across the saddle)", "r²SCAN+rVV10": "1.3e5, 4.1e6, 2.0e8, 1.8e9", "PBEsol": "1.3e4, 6.5e5, 5.5e7, 6.4e8", "RPBE": "2.2e5, 6.1e6, 2.7e8, 2.2e9", "fastest_over_slowest": "16, 9.4, 4.9, 3.5"}, "descending by a hop": {"prefactor": "2.8e12, 2.8e12, 2.8e12, 2.8e12 (from vibrations of 2.0, 3.2 and 5.5 THz at the site, and 2.7 and 4.9 THz across the saddle)", "r²SCAN+rVV10": "6.6e-2, 3.6e1, 4.8e4, 2.5e6", "PBEsol": "9.2e-4, 1.2e0, 4.1e3, 3.8e5", "RPBE": "9.7e-1, 3.1e2, 2.2e5, 8.4e6", "fastest_over_slowest": "1.1e3, 2.6e2, 53, 22"}}, "sites_and_saddles_in_r²SCAN+rVV10": {"terrace site": {"nearest_neighbours_A": "1 W at 2.59, 1 W at 2.60, 1 W at 2.98, 1 W at 3.01", "distance_beyond_the_edge's_row_A": -3.75, "height_over_the_edge's_row_A": 2.13, "most_displaced_atom_of_the_slab": "W, by 0.05 Å", "adatom's_Bader_charge_e": 0.29, "adatom's_Hirshfeld_moment_muB": 4.27, "cell's_moment_muB": 3.63, "change_in_the_work_function_eV": -0.44, "atoms_around_the_adatom_A": "Mn 0.00 0.00 0.00; W -0.92 -1.64 -1.78; W 0.90 0.91 -2.26; W 1.83 -1.59 -1.74; W -1.85 0.89 -2.20; W -0.03 -0.80 -4.14"}, "saddle on the terrace": {"energy_over_the_terrace_site_eV": 0.355, "nearest_neighbours_A": "2 W at 2.57", "distance_beyond_the_edge's_row_A": -3.76, "height_over_the_edge's_row_A": 2.24, "most_displaced_atom_of_the_slab": "W, by 0.06 Å", "adatom's_Bader_charge_e": 0.33, "adatom's_Hirshfeld_moment_muB": 4.35, "cell's_moment_muB": 3.78, "change_in_the_work_function_eV": -0.51, "adatom's_rough_share_of_the_motion_along_the_path": 0.99, "atoms_around_the_adatom_A": "Mn 0.00 0.00 0.00; W 0.49 -1.69 -1.88; W -0.47 0.90 -2.36; W -2.24 -1.61 -1.87; W 2.26 0.85 -2.33; W -3.20 0.88 -2.33; W 3.22 -1.64 -1.87"}, "site at the brink": {"energy_over_the_terrace_site_eV": 0.2, "nearest_neighbours_A": "1 W at 2.60, 1 W at 2.63, 1 W at 2.97, 1 W at 3.05", "distance_beyond_the_edge's_row_A": -1.25, "height_over_the_edge's_row_A": 2.12, "most_displaced_atom_of_the_slab": "W, by 0.05 Å", "adatom's_Bader_charge_e": 0.29, "adatom's_Hirshfeld_moment_muB": 4.36, "cell's_moment_muB": 3.98, "change_in_the_work_function_eV": -0.38, "atoms_around_the_adatom_A": "Mn 0.00 0.00 0.00; W 0.95 0.87 -2.25; W -0.88 -1.66 -1.85; W -1.79 0.85 -2.21; W 1.86 -1.60 -1.81; W -0.03 -0.88 -4.13"}, "saddle of the descent by a hop": {"energy_over_the_terrace_site_eV": 1.005, "nearest_neighbours_A": "1 W at 2.65, 1 W at 2.67", "distance_beyond_the_edge's_row_A": 1.02, "height_over_the_edge's_row_A": 2.06, "most_displaced_atom_of_the_slab": "W, by 0.04 Å", "adatom's_Bader_charge_e": 0.26, "adatom's_Hirshfeld_moment_muB": 4.61, "cell's_moment_muB": 4.39, "change_in_the_work_function_eV": -0.47, "adatom's_rough_share_of_the_motion_along_the_path": 0.99, "atoms_around_the_adatom_A": "Mn 0.00 0.00 0.00; W -1.36 0.62 -2.20; W 1.41 0.61 -2.19; W 0.43 3.09 -2.62; W 0.37 -1.20 -3.94; W -2.31 3.10 -2.61; W 4.10 0.61 -2.19; W -4.10 0.62 -2.19"}, "site at the step's foot": {"energy_over_the_terrace_site_eV": -0.563, "nearest_neighbours_A": "1 W at 2.62, 1 W at 2.72, 1 W at 2.75, 1 W at 2.95", "distance_beyond_the_edge's_row_A": 2.62, "height_over_the_edge's_row_A": 0.02, "most_displaced_atom_of_the_slab": "W, by 0.07 Å", "adatom's_Bader_charge_e": 0.37, "adatom's_Hirshfeld_moment_muB": 4.22, "cell's_moment_muB": 3.86, "change_in_the_work_function_eV": -0.14, "atoms_around_the_adatom_A": "Mn 0.00 0.00 0.00; W 0.98 0.78 -2.30; W -0.87 -1.79 -1.85; W -0.81 2.58 -0.48; W -1.80 0.75 -2.21; W 1.87 -1.76 -1.84; W 1.92 2.52 -0.50"}, "saddle along the step's foot": {"energy_over_the_terrace_site_eV": -0.124, "nearest_neighbours_A": "1 W at 2.64, 1 W at 2.71, 1 W at 2.77", "distance_beyond_the_edge's_row_A": 2.7, "height_over_the_edge's_row_A": 0.17, "most_displaced_atom_of_the_slab": "W, by 0.07 Å", "adatom's_Bader_charge_e": 0.42, "adatom's_Hirshfeld_moment_muB": 4.39, "cell's_moment_muB": 4.19, "change_in_the_work_function_eV": -0.18, "adatom's_rough_share_of_the_motion_along_the_path": 0.98, "atoms_around_the_adatom_A": "Mn 0.00 0.00 0.00; W -0.43 0.83 -2.47; W 0.50 -1.74 -2.02; W 0.57 2.62 -0.66; W 2.31 0.81 -2.40; W -2.21 -1.71 -2.00; W -2.15 2.60 -0.66; W -3.16 0.81 -2.40; W 3.24 -1.72 -2.02"}}, "clean_surface": {"work_function_eV": {"r²SCAN+rVV10": 4.75, "PBEsol": 4.71, "RPBE": 4.47}, "largest_Hirshfeld_moment_of_an_atom_muB": {"r²SCAN+rVV10": 0.26, "PBEsol": 0.0, "RPBE": 0.0}}, "free_atom": {"moment_muB": {"r²SCAN+rVV10": 5.0, "PBEsol": 5.0, "RPBE": 5.0}}, "notes_on_the_results": {"doubts": ["The search in r²SCAN+rVV10 ended with a site or path that DFT hadn't converged and that might change a barrier.", "The clean slab is magnetic in r²SCAN+rVV10 (up to 0.26 μB on an atom), but not in PBEsol and RPBE. That magnetism may be an error of the functional, which its values then carry."]}, "run_times": ["r²SCAN+rVV10 relaxation of a bulk metal in the DFT code (1 atoms): 9 s on 8 vCPUs (AMD EPYC).", "r²SCAN+rVV10 relaxation of a clean slab (80 atoms): 2,432 s on 16 vCPUs (AMD EPYC).", "search for sites and paths on the learned potential PET-OMat-S v1.0.0 (81 atoms): 191 s on 8 vCPUs (AMD EPYC).", "r²SCAN+rVV10 single points that steer the search in the DFT code, 9 runs (81 atoms): 947 to 3,149 s each on 16 vCPUs (AMD EPYC 9755, Intel Xeon, Intel Xeon 6975P-C, Intel Xeon Platinum 8488C).", "search for sites and paths on the learned potential PET-OMat-S v1.0.0, corrected to the DFT points so far, 12 runs (81 atoms): 286 to 2,115 s each on 8 vCPUs (AMD EPYC, Intel Xeon).", "convergence of a site or saddle in the DFT code, with no result as it ran out of memory, 9 runs: 1,834 to 9,830 s each on 16 vCPUs (AMD EPYC, AMD EPYC 9755, Intel Xeon, Intel Xeon 6975P-C).", "r²SCAN+rVV10 points that settle a minimum, and its search for lower states, in the DFT code, 5 runs (81 atoms): 2,275 to 6,714 s each on 32 vCPUs (AMD EPYC, AMD EPYC 9755, Intel Xeon).", "r²SCAN+rVV10 points that settle a saddle, and its search for lower states, in the DFT code, 4 runs (81 atoms): 3,457 to 9,954 s each on 32 vCPUs (AMD EPYC, AMD EPYC 9755, Intel Xeon).", "r²SCAN+rVV10 points that settle a minimum, and its search for lower states, in the DFT code, 4 runs (81 atoms): 1,723 to 4,316 s each on 16 vCPUs (AMD EPYC, AMD EPYC 9755, Intel Xeon).", "r²SCAN+rVV10 points that settle a saddle, and its search for lower states, in the DFT code, 7 runs (81 atoms): 1,813 to 17,048 s each on 16 vCPUs (AMD EPYC 9755, Intel Xeon, Intel Xeon 6975P-C, Intel Xeon Platinum 8488C).", "search for sites and paths on the learned potential PET-OMat-S v1.0.0, corrected to the DFT points so far, 3 runs (81 atoms): 458 to 1,101 s each on 16 vCPUs (AMD EPYC, Intel Xeon).", "r²SCAN+rVV10 single point of a clean slab, with the search for lower states, in the DFT code (80 atoms): 4,054 s on 16 vCPUs (AMD EPYC).", "r²SCAN+rVV10 states of a free atom in the DFT code (1 atoms): 39 s on 8 vCPUs (AMD EPYC).", "r²SCAN+rVV10 single points for the adatom's vibrations in the DFT code, 6 runs (81 atoms): 1,988 to 2,640 s each on 16 vCPUs (AMD EPYC 9755, Intel Xeon 6975P-C).", "PBEsol relaxation of a bulk metal in the DFT code (1 atoms): 8 s on 8 vCPUs (AMD EPYC).", "PBEsol relaxation of a clean slab, 2 runs (80 atoms): 50 to 360 s each on 16 vCPUs (AMD EPYC).", "PBEsol single point of a clean slab, with the search for lower states, in the DFT code (80 atoms): 309 s on 16 vCPUs (AMD EPYC).", "PBEsol states of a free atom in the DFT code (1 atoms): 10 s on 8 vCPUs (AMD EPYC).", "PBEsol points that settle a saddle, and its search for lower states, in the DFT code, 9 runs (81 atoms): 1,446 to 5,916 s each on 16 vCPUs (AMD EPYC 9755, Intel Xeon 6975P-C, Intel Xeon Platinum 8488C).", "PBEsol points that settle a minimum, and its search for lower states, in the DFT code, 8 runs (81 atoms): 739 to 1,993 s each on 16 vCPUs (AMD EPYC 9755, Intel Xeon 6975P-C, Intel Xeon Platinum 8259CL).", "PBEsol single points that steer the search in the DFT code, 8 runs (81 atoms): 147 to 356 s each on 16 vCPUs (AMD EPYC 9755, Intel Xeon 6975P-C).", "RPBE relaxation of a bulk metal in the DFT code (1 atoms): 7 s on 8 vCPUs (AMD EPYC).", "RPBE relaxation of a clean slab, 2 runs (80 atoms): 54 to 325 s each on 16 vCPUs (AMD EPYC).", "RPBE single point of a clean slab, with the search for lower states, in the DFT code (80 atoms): 349 s on 16 vCPUs (AMD EPYC).", "RPBE states of a free atom in the DFT code (1 atoms): 13 s on 8 vCPUs (AMD EPYC).", "RPBE points that settle a saddle, and its search for lower states, in the DFT code, 3 runs (81 atoms): 2,000 to 4,760 s each on 16 vCPUs (AMD EPYC 9755, Intel Xeon 6975P-C).", "RPBE points that settle a minimum, and its search for lower states, in the DFT code, 3 runs (81 atoms): 1,051 to 1,188 s each on 16 vCPUs (AMD EPYC 9755, Intel Xeon 6975P-C)."]}